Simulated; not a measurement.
{"series": "A molecule breaks one of a surface atom's bonds (the etchant: HF; the proton's relay: HF; the surface: Ge(110), with one H on each top Ge atom; the site: 1; the atom's end groups at first: F; the kind of bond: one to the solid; the earlier steps' gas: HF)", "what_changes": "the number of earlier steps on that atom, and where an atom has unlike bonds the one that breaks", "about": "These values are gathered from the members' own records, and the series may have further members that aren't given here. A pair of members is compared in the methods that have both. The methods disagree on it if two put it in opposite orders, each by more than any stated margin, and it's otherwise too close to tell if one is within that margin. Signs are counted likewise. A percentage is null where the mean size is within the margin. Agreement between methods doesn't show that they're right.", "quantities": [{"quantity": "the barrier from the lowest earlier minimum on the surface to the saddle, in eV", "methods_and_checks": [{"for": ["0, (*Ge)(*GeH)₂GeF, bond to *Ge (a back bond)", "0, (*Ge)(*GeH)₂GeF, bond to *GeH (a chain bond)", "1, (*Ge)(*GeH)GeF₂, bond to *Ge (a back bond)", "1, (*Ge)(*GeH)GeF₂, bond to *GeH (a chain bond)"], "about": "Plane-wave PAW DFT on slabs in VASP 6.6.1, with no zero-point terms. A learned potential proposed the structures, r²SCAN+rVV10 converged them, and any other method is a single point on those. Where 17 saddles from the same search were set against experiments, mostly for small molecules on silicon and metals, r²SCAN+rVV10's energy from the gas was off by 0.38 eV on average (70% of their mean size), and too low in 16. Against seven measured activation energies of eliminations from silanes, halodisilanes and germanes in the gas, r²SCAN+rVV10 with zero-point terms was off by 0.18 eV on average (8%), and missed our mark on the changes between like reactions (0.28 eV off, or about 100% of their mean size). On those molecules ωB97M-V (7%) and CCSD(T) (5%) met our marks. The highest step of one atom's removal didn't predict the measured activation energies of eight whole etches of Si and SiO₂, and missed our mark. Three of those, all by halogens or their atoms, had a stage for which no path to a stable product was found, and the other five were off by 0.8 eV on average (about 80%). These checks, and any counts of repeated searches, are from calculations in our DFT code, another code. The quickest 26 of 28 steps that were searched afresh in both codes had the same sort of outcome, though in one a search found only a part of the path. Their r²SCAN+rVV10 barriers and other energies differed by a mean 0.018 eV (under 2%), and by at most 0.05 eV but for two reaction energies (0.13 and 0.28 eV), whose searches probably found different products. The other 2 weren't compared. RPBE has no dispersion term, so can put a state that dispersion binds, as it does a large adsorbed molecule, far too high. The methods' agreement is therefore also counted without it. A value “on a cluster” is a hybrid's on the slab, corrected to the named method on a cluster that is cut from it, and so isn't independent of that hybrid's."}, {"for": ["2, (*Ge)GeF₃, bond to *Ge (a back bond)"], "about": "Plane-wave PAW DFT on slabs in VASP 6.6.1, with no zero-point terms. A learned potential proposed the structures, r²SCAN+rVV10 converged them, and any other method is a single point on those. Where 17 saddles from the same search were set against experiments, mostly for small molecules on silicon and metals, r²SCAN+rVV10's energy from the gas was off by 0.38 eV on average (70% of their mean size), and too low in 16. Against seven measured activation energies of eliminations from silanes, halodisilanes and germanes in the gas, r²SCAN+rVV10 with zero-point terms was off by 0.18 eV on average (8%), and missed our mark on the changes between like reactions (0.28 eV off, or about 100% of their mean size). On those molecules ωB97M-V (7%) and CCSD(T) (5%) met our marks. The highest step of one atom's removal didn't predict the measured activation energies of eight whole etches of Si and SiO₂, and missed our mark. Three of those, all by halogens or their atoms, had a stage for which no path to a stable product was found, and the other five were off by 0.8 eV on average (about 80%). These checks, and any counts of repeated searches, are from calculations in our DFT code, another code. The quickest 26 of 28 steps that were searched afresh in both codes had the same sort of outcome, though in one a search found only a part of the path. Their r²SCAN+rVV10 barriers and other energies differed by a mean 0.018 eV (under 2%), and by at most 0.05 eV but for two reaction energies (0.13 and 0.28 eV), whose searches probably found different products. The other 2 weren't compared. RPBE has no dispersion term, so can put a state that dispersion binds, as it does a large adsorbed molecule, far too high. The methods' agreement is therefore also counted without it."}], "members": [{"member": "0, (*Ge)(*GeH)₂GeF, bond to *Ge (a back bond)", "note": "On its path the second molecule reacts by itself, and relays no proton, and the first only takes its place afterwards.", "r²SCAN+rVV10": 1.83, "HSE06-D3(BJ)": 2.01, "rev-vdW-DF2": 1.74, "RPBE": 1.89, "ωB97M-V on a cluster": 2.04}, {"member": "0, (*Ge)(*GeH)₂GeF, bond to *GeH (a chain bond)", "r²SCAN+rVV10": 2.25, "HSE06-D3(BJ)": 2.54, "rev-vdW-DF2": 2.13, "RPBE": 2.43, "ωB97M-V on a cluster": 2.61}, {"member": "1, (*Ge)(*GeH)GeF₂, bond to *Ge (a back bond)", "note": "Its own record lists a doubt. On its path the second molecule reacts by itself, and relays no proton, and the first only takes its place afterwards. Earlier steps pressed their atoms into a tight place, and the value includes the relief of any strain there.", "r²SCAN+rVV10": 1.67, "HSE06-D3(BJ)": 1.85, "rev-vdW-DF2": 1.59, "RPBE": 1.66, "ωB97M-V on a cluster": 1.93}, {"member": "1, (*Ge)(*GeH)GeF₂, bond to *GeH (a chain bond)", "note": "Earlier steps pressed their atoms into a tight place, and the value includes the relief of any strain there.", "r²SCAN+rVV10": 1.82, "HSE06-D3(BJ)": 2.13, "rev-vdW-DF2": 1.73, "RPBE": 2.07, "ωB97M-V on a cluster": 2.34}, {"member": "2, (*Ge)GeF₃, bond to *Ge (a back bond)", "note": "Only a later part of the step has a saddle. Earlier steps left its group in a pit, and the value includes the relief of any strain there."}], "agreement": {"margin": 0.03, "all methods but RPBE and ωB97M-V on a cluster": {"on_each_member's_sign": {"agree": 4, "disagree": 0}, "on_each_pair's_order": {"agree": 5, "disagree": 0, "too_close_to_tell": 1}}, "all methods": {"on_each_member's_sign": {"agree": 4, "disagree": 0}, "on_each_pair's_order": {"agree": 5, "disagree": 0, "too_close_to_tell": 1}}, "HSE06-D3(BJ) against r²SCAN+rVV10": {"on_each_member's_sign": {"agree": 4, "disagree": 0}, "on_each_pair's_order": {"agree": 5, "disagree": 0, "too_close_to_tell": 1}, "mean_difference": 0.24, "mean_absolute_difference_as_percent_of_the_mean_size": 12.7, "mean_absolute_difference_in_changes_between_members_as_percent_of_their_mean_size": 28.6}, "rev-vdW-DF2 against r²SCAN+rVV10": {"on_each_member's_sign": {"agree": 4, "disagree": 0}, "on_each_pair's_order": {"agree": 5, "disagree": 0, "too_close_to_tell": 1}, "mean_difference": -0.095, "mean_absolute_difference_as_percent_of_the_mean_size": 5.0, "mean_absolute_difference_in_changes_between_members_as_percent_of_their_mean_size": 6.9}, "RPBE against r²SCAN+rVV10": {"on_each_member's_sign": {"agree": 4, "disagree": 0}, "on_each_pair's_order": {"agree": 5, "disagree": 0, "too_close_to_tell": 1}, "mean_difference": 0.12, "mean_absolute_difference_as_percent_of_the_mean_size": 6.6, "mean_absolute_difference_in_changes_between_members_as_percent_of_their_mean_size": 51.4}, "ωB97M-V on a cluster against r²SCAN+rVV10": {"on_each_member's_sign": {"agree": 4, "disagree": 0}, "on_each_pair's_order": {"agree": 5, "disagree": 0, "too_close_to_tell": 1}, "mean_difference": 0.337, "mean_absolute_difference_as_percent_of_the_mean_size": 17.8, "mean_absolute_difference_in_changes_between_members_as_percent_of_their_mean_size": 58.9}}}, {"quantity": "the largest rise on the whole way from the reactants to the products, any desorption included, in eV", "methods_and_checks": [{"for": ["0, (*Ge)(*GeH)₂GeF, bond to *Ge (a back bond)", "0, (*Ge)(*GeH)₂GeF, bond to *GeH (a chain bond)", "1, (*Ge)(*GeH)GeF₂, bond to *Ge (a back bond)", "1, (*Ge)(*GeH)GeF₂, bond to *GeH (a chain bond)"], "about": "Plane-wave PAW DFT on slabs in VASP 6.6.1, with no zero-point terms. A learned potential proposed the structures, r²SCAN+rVV10 converged them, and any other method is a single point on those. Where 17 saddles from the same search were set against experiments, mostly for small molecules on silicon and metals, r²SCAN+rVV10's energy from the gas was off by 0.38 eV on average (70% of their mean size), and too low in 16. Against seven measured activation energies of eliminations from silanes, halodisilanes and germanes in the gas, r²SCAN+rVV10 with zero-point terms was off by 0.18 eV on average (8%), and missed our mark on the changes between like reactions (0.28 eV off, or about 100% of their mean size). On those molecules ωB97M-V (7%) and CCSD(T) (5%) met our marks. The highest step of one atom's removal didn't predict the measured activation energies of eight whole etches of Si and SiO₂, and missed our mark. Three of those, all by halogens or their atoms, had a stage for which no path to a stable product was found, and the other five were off by 0.8 eV on average (about 80%). These checks, and any counts of repeated searches, are from calculations in our DFT code, another code. The quickest 26 of 28 steps that were searched afresh in both codes had the same sort of outcome, though in one a search found only a part of the path. Their r²SCAN+rVV10 barriers and other energies differed by a mean 0.018 eV (under 2%), and by at most 0.05 eV but for two reaction energies (0.13 and 0.28 eV), whose searches probably found different products. The other 2 weren't compared. RPBE has no dispersion term, so can put a state that dispersion binds, as it does a large adsorbed molecule, far too high. The methods' agreement is therefore also counted without it. A value “on a cluster” is a hybrid's on the slab, corrected to the named method on a cluster that is cut from it, and so isn't independent of that hybrid's."}, {"for": ["2, (*Ge)GeF₃, bond to *Ge (a back bond)"], "about": "Plane-wave PAW DFT on slabs in VASP 6.6.1, with no zero-point terms. A learned potential proposed the structures, r²SCAN+rVV10 converged them, and any other method is a single point on those. Where 17 saddles from the same search were set against experiments, mostly for small molecules on silicon and metals, r²SCAN+rVV10's energy from the gas was off by 0.38 eV on average (70% of their mean size), and too low in 16. Against seven measured activation energies of eliminations from silanes, halodisilanes and germanes in the gas, r²SCAN+rVV10 with zero-point terms was off by 0.18 eV on average (8%), and missed our mark on the changes between like reactions (0.28 eV off, or about 100% of their mean size). On those molecules ωB97M-V (7%) and CCSD(T) (5%) met our marks. The highest step of one atom's removal didn't predict the measured activation energies of eight whole etches of Si and SiO₂, and missed our mark. Three of those, all by halogens or their atoms, had a stage for which no path to a stable product was found, and the other five were off by 0.8 eV on average (about 80%). These checks, and any counts of repeated searches, are from calculations in our DFT code, another code. The quickest 26 of 28 steps that were searched afresh in both codes had the same sort of outcome, though in one a search found only a part of the path. Their r²SCAN+rVV10 barriers and other energies differed by a mean 0.018 eV (under 2%), and by at most 0.05 eV but for two reaction energies (0.13 and 0.28 eV), whose searches probably found different products. The other 2 weren't compared. RPBE has no dispersion term, so can put a state that dispersion binds, as it does a large adsorbed molecule, far too high. The methods' agreement is therefore also counted without it."}], "members": [{"member": "0, (*Ge)(*GeH)₂GeF, bond to *Ge (a back bond)", "note": "On its path the second molecule reacts by itself, and relays no proton, and the first only takes its place afterwards.", "r²SCAN+rVV10": 1.83, "HSE06-D3(BJ)": 2.01, "rev-vdW-DF2": 1.74, "RPBE": 1.89, "ωB97M-V on a cluster": 2.04}, {"member": "0, (*Ge)(*GeH)₂GeF, bond to *GeH (a chain bond)", "r²SCAN+rVV10": 2.25, "HSE06-D3(BJ)": 2.54, "rev-vdW-DF2": 2.13, "RPBE": 2.43, "ωB97M-V on a cluster": 2.61}, {"member": "1, (*Ge)(*GeH)GeF₂, bond to *Ge (a back bond)", "note": "Its own record lists a doubt. On its path the second molecule reacts by itself, and relays no proton, and the first only takes its place afterwards. Earlier steps pressed their atoms into a tight place, and the value includes the relief of any strain there.", "r²SCAN+rVV10": 1.67, "HSE06-D3(BJ)": 1.85, "rev-vdW-DF2": 1.59, "RPBE": 1.66, "ωB97M-V on a cluster": 1.93}, {"member": "1, (*Ge)(*GeH)GeF₂, bond to *GeH (a chain bond)", "note": "Earlier steps pressed their atoms into a tight place, and the value includes the relief of any strain there.", "r²SCAN+rVV10": 1.82, "HSE06-D3(BJ)": 2.13, "rev-vdW-DF2": 1.73, "RPBE": 2.07, "ωB97M-V on a cluster": 2.34}, {"member": "2, (*Ge)GeF₃, bond to *Ge (a back bond)", "note": "Only a later part of the step has a saddle. Earlier steps left its group in a pit, and the value includes the relief of any strain there."}], "agreement": {"margin": 0.03, "all methods but RPBE and ωB97M-V on a cluster": {"on_each_member's_sign": {"agree": 4, "disagree": 0}, "on_each_pair's_order": {"agree": 5, "disagree": 0, "too_close_to_tell": 1}}, "all methods": {"on_each_member's_sign": {"agree": 4, "disagree": 0}, "on_each_pair's_order": {"agree": 5, "disagree": 0, "too_close_to_tell": 1}}, "HSE06-D3(BJ) against r²SCAN+rVV10": {"on_each_member's_sign": {"agree": 4, "disagree": 0}, "on_each_pair's_order": {"agree": 5, "disagree": 0, "too_close_to_tell": 1}, "mean_difference": 0.24, "mean_absolute_difference_as_percent_of_the_mean_size": 12.7, "mean_absolute_difference_in_changes_between_members_as_percent_of_their_mean_size": 28.6}, "rev-vdW-DF2 against r²SCAN+rVV10": {"on_each_member's_sign": {"agree": 4, "disagree": 0}, "on_each_pair's_order": {"agree": 5, "disagree": 0, "too_close_to_tell": 1}, "mean_difference": -0.095, "mean_absolute_difference_as_percent_of_the_mean_size": 5.0, "mean_absolute_difference_in_changes_between_members_as_percent_of_their_mean_size": 6.9}, "RPBE against r²SCAN+rVV10": {"on_each_member's_sign": {"agree": 4, "disagree": 0}, "on_each_pair's_order": {"agree": 5, "disagree": 0, "too_close_to_tell": 1}, "mean_difference": 0.12, "mean_absolute_difference_as_percent_of_the_mean_size": 6.6, "mean_absolute_difference_in_changes_between_members_as_percent_of_their_mean_size": 51.4}, "ωB97M-V on a cluster against r²SCAN+rVV10": {"on_each_member's_sign": {"agree": 4, "disagree": 0}, "on_each_pair's_order": {"agree": 5, "disagree": 0, "too_close_to_tell": 1}, "mean_difference": 0.337, "mean_absolute_difference_as_percent_of_the_mean_size": 17.8, "mean_absolute_difference_in_changes_between_members_as_percent_of_their_mean_size": 58.9}}}, {"quantity": "the saddle's energy from the gas, in eV", "methods_and_checks": [{"for": ["0, (*Ge)(*GeH)₂GeF, bond to *Ge (a back bond)", "0, (*Ge)(*GeH)₂GeF, bond to *GeH (a chain bond)", "1, (*Ge)(*GeH)GeF₂, bond to *Ge (a back bond)", "1, (*Ge)(*GeH)GeF₂, bond to *GeH (a chain bond)"], "about": "Plane-wave PAW DFT on slabs in VASP 6.6.1, with no zero-point terms. A learned potential proposed the structures, r²SCAN+rVV10 converged them, and any other method is a single point on those. Where 17 saddles from the same search were set against experiments, mostly for small molecules on silicon and metals, r²SCAN+rVV10's energy from the gas was off by 0.38 eV on average (70% of their mean size), and too low in 16. Against seven measured activation energies of eliminations from silanes, halodisilanes and germanes in the gas, r²SCAN+rVV10 with zero-point terms was off by 0.18 eV on average (8%), and missed our mark on the changes between like reactions (0.28 eV off, or about 100% of their mean size). On those molecules ωB97M-V (7%) and CCSD(T) (5%) met our marks. The highest step of one atom's removal didn't predict the measured activation energies of eight whole etches of Si and SiO₂, and missed our mark. Three of those, all by halogens or their atoms, had a stage for which no path to a stable product was found, and the other five were off by 0.8 eV on average (about 80%). These checks, and any counts of repeated searches, are from calculations in our DFT code, another code. The quickest 26 of 28 steps that were searched afresh in both codes had the same sort of outcome, though in one a search found only a part of the path. Their r²SCAN+rVV10 barriers and other energies differed by a mean 0.018 eV (under 2%), and by at most 0.05 eV but for two reaction energies (0.13 and 0.28 eV), whose searches probably found different products. The other 2 weren't compared. RPBE has no dispersion term, so can put a state that dispersion binds, as it does a large adsorbed molecule, far too high. The methods' agreement is therefore also counted without it. A value “on a cluster” is a hybrid's on the slab, corrected to the named method on a cluster that is cut from it, and so isn't independent of that hybrid's."}, {"for": ["2, (*Ge)GeF₃, bond to *Ge (a back bond)"], "about": "Plane-wave PAW DFT on slabs in VASP 6.6.1, with no zero-point terms. A learned potential proposed the structures, r²SCAN+rVV10 converged them, and any other method is a single point on those. Where 17 saddles from the same search were set against experiments, mostly for small molecules on silicon and metals, r²SCAN+rVV10's energy from the gas was off by 0.38 eV on average (70% of their mean size), and too low in 16. Against seven measured activation energies of eliminations from silanes, halodisilanes and germanes in the gas, r²SCAN+rVV10 with zero-point terms was off by 0.18 eV on average (8%), and missed our mark on the changes between like reactions (0.28 eV off, or about 100% of their mean size). On those molecules ωB97M-V (7%) and CCSD(T) (5%) met our marks. The highest step of one atom's removal didn't predict the measured activation energies of eight whole etches of Si and SiO₂, and missed our mark. Three of those, all by halogens or their atoms, had a stage for which no path to a stable product was found, and the other five were off by 0.8 eV on average (about 80%). These checks, and any counts of repeated searches, are from calculations in our DFT code, another code. The quickest 26 of 28 steps that were searched afresh in both codes had the same sort of outcome, though in one a search found only a part of the path. Their r²SCAN+rVV10 barriers and other energies differed by a mean 0.018 eV (under 2%), and by at most 0.05 eV but for two reaction energies (0.13 and 0.28 eV), whose searches probably found different products. The other 2 weren't compared. RPBE has no dispersion term, so can put a state that dispersion binds, as it does a large adsorbed molecule, far too high. The methods' agreement is therefore also counted without it."}], "members": [{"member": "0, (*Ge)(*GeH)₂GeF, bond to *Ge (a back bond)", "note": "On its path the second molecule reacts by itself, and relays no proton, and the first only takes its place afterwards.", "r²SCAN+rVV10": 0.9, "HSE06-D3(BJ)": 1.15, "rev-vdW-DF2": 0.87, "RPBE": 1.41, "ωB97M-V on a cluster": 1.21}, {"member": "0, (*Ge)(*GeH)₂GeF, bond to *GeH (a chain bond)", "r²SCAN+rVV10": 1.34, "HSE06-D3(BJ)": 1.73, "rev-vdW-DF2": 1.29, "RPBE": 1.98, "ωB97M-V on a cluster": 1.79}, {"member": "1, (*Ge)(*GeH)GeF₂, bond to *Ge (a back bond)", "note": "Its own record lists a doubt. On its path the second molecule reacts by itself, and relays no proton, and the first only takes its place afterwards. Earlier steps pressed their atoms into a tight place, and the value includes the relief of any strain there.", "r²SCAN+rVV10": 0.72, "HSE06-D3(BJ)": 1.0, "rev-vdW-DF2": 0.72, "RPBE": 1.19, "ωB97M-V on a cluster": 1.19}, {"member": "1, (*Ge)(*GeH)GeF₂, bond to *GeH (a chain bond)", "note": "Earlier steps pressed their atoms into a tight place, and the value includes the relief of any strain there.", "r²SCAN+rVV10": 0.92, "HSE06-D3(BJ)": 1.36, "rev-vdW-DF2": 0.92, "RPBE": 1.66, "ωB97M-V on a cluster": 1.59}, {"member": "2, (*Ge)GeF₃, bond to *Ge (a back bond)", "note": "Only a later part of the step has a saddle. Earlier steps left its group in a pit, and the value includes the relief of any strain there."}], "agreement": {"margin": 0.03, "all methods but RPBE and ωB97M-V on a cluster": {"on_each_member's_sign": {"agree": 4, "disagree": 0}, "on_each_pair's_order": {"agree": 5, "disagree": 0, "too_close_to_tell": 1}}, "all methods": {"on_each_member's_sign": {"agree": 4, "disagree": 0}, "on_each_pair's_order": {"agree": 4, "disagree": 0, "too_close_to_tell": 2}}, "HSE06-D3(BJ) against r²SCAN+rVV10": {"on_each_member's_sign": {"agree": 4, "disagree": 0}, "on_each_pair's_order": {"agree": 5, "disagree": 0, "too_close_to_tell": 1}, "mean_difference": 0.34, "mean_absolute_difference_as_percent_of_the_mean_size": 35.1, "mean_absolute_difference_in_changes_between_members_as_percent_of_their_mean_size": 36.2}, "rev-vdW-DF2 against r²SCAN+rVV10": {"on_each_member's_sign": {"agree": 4, "disagree": 0}, "on_each_pair's_order": {"agree": 5, "disagree": 0, "too_close_to_tell": 1}, "mean_difference": -0.02, "mean_absolute_difference_as_percent_of_the_mean_size": 2.1, "mean_absolute_difference_in_changes_between_members_as_percent_of_their_mean_size": 9.6}, "RPBE against r²SCAN+rVV10": {"on_each_member's_sign": {"agree": 4, "disagree": 0}, "on_each_pair's_order": {"agree": 5, "disagree": 0, "too_close_to_tell": 1}, "mean_difference": 0.59, "mean_absolute_difference_as_percent_of_the_mean_size": 60.8, "mean_absolute_difference_in_changes_between_members_as_percent_of_their_mean_size": 50.0}, "ωB97M-V on a cluster against r²SCAN+rVV10": {"on_each_member's_sign": {"agree": 4, "disagree": 0}, "on_each_pair's_order": {"agree": 4, "disagree": 0, "too_close_to_tell": 2}, "mean_difference": 0.475, "mean_absolute_difference_as_percent_of_the_mean_size": 49.0, "mean_absolute_difference_in_changes_between_members_as_percent_of_their_mean_size": 58.5}}}, {"quantity": "the adsorption energy, in eV", "methods_and_checks": [{"for": ["0, (*Ge)(*GeH)₂GeF, bond to *Ge (a back bond)", "0, (*Ge)(*GeH)₂GeF, bond to *GeH (a chain bond)", "1, (*Ge)(*GeH)GeF₂, bond to *Ge (a back bond)", "1, (*Ge)(*GeH)GeF₂, bond to *GeH (a chain bond)"], "about": "Plane-wave PAW DFT on slabs in VASP 6.6.1, with no zero-point terms. A learned potential proposed the structures, r²SCAN+rVV10 converged them, and any other method is a single point on those. Where 17 saddles from the same search were set against experiments, mostly for small molecules on silicon and metals, r²SCAN+rVV10's energy from the gas was off by 0.38 eV on average (70% of their mean size), and too low in 16. Against seven measured activation energies of eliminations from silanes, halodisilanes and germanes in the gas, r²SCAN+rVV10 with zero-point terms was off by 0.18 eV on average (8%), and missed our mark on the changes between like reactions (0.28 eV off, or about 100% of their mean size). On those molecules ωB97M-V (7%) and CCSD(T) (5%) met our marks. The highest step of one atom's removal didn't predict the measured activation energies of eight whole etches of Si and SiO₂, and missed our mark. Three of those, all by halogens or their atoms, had a stage for which no path to a stable product was found, and the other five were off by 0.8 eV on average (about 80%). These checks, and any counts of repeated searches, are from calculations in our DFT code, another code. The quickest 26 of 28 steps that were searched afresh in both codes had the same sort of outcome, though in one a search found only a part of the path. Their r²SCAN+rVV10 barriers and other energies differed by a mean 0.018 eV (under 2%), and by at most 0.05 eV but for two reaction energies (0.13 and 0.28 eV), whose searches probably found different products. The other 2 weren't compared. RPBE has no dispersion term, so can put a state that dispersion binds, as it does a large adsorbed molecule, far too high. The methods' agreement is therefore also counted without it. A value “on a cluster” is a hybrid's on the slab, corrected to the named method on a cluster that is cut from it, and so isn't independent of that hybrid's."}, {"for": ["2, (*Ge)GeF₃, bond to *Ge (a back bond)"], "about": "Plane-wave PAW DFT on slabs in VASP 6.6.1, with no zero-point terms. A learned potential proposed the structures, r²SCAN+rVV10 converged them, and any other method is a single point on those. Where 17 saddles from the same search were set against experiments, mostly for small molecules on silicon and metals, r²SCAN+rVV10's energy from the gas was off by 0.38 eV on average (70% of their mean size), and too low in 16. Against seven measured activation energies of eliminations from silanes, halodisilanes and germanes in the gas, r²SCAN+rVV10 with zero-point terms was off by 0.18 eV on average (8%), and missed our mark on the changes between like reactions (0.28 eV off, or about 100% of their mean size). On those molecules ωB97M-V (7%) and CCSD(T) (5%) met our marks. The highest step of one atom's removal didn't predict the measured activation energies of eight whole etches of Si and SiO₂, and missed our mark. Three of those, all by halogens or their atoms, had a stage for which no path to a stable product was found, and the other five were off by 0.8 eV on average (about 80%). These checks, and any counts of repeated searches, are from calculations in our DFT code, another code. The quickest 26 of 28 steps that were searched afresh in both codes had the same sort of outcome, though in one a search found only a part of the path. Their r²SCAN+rVV10 barriers and other energies differed by a mean 0.018 eV (under 2%), and by at most 0.05 eV but for two reaction energies (0.13 and 0.28 eV), whose searches probably found different products. The other 2 weren't compared. RPBE has no dispersion term, so can put a state that dispersion binds, as it does a large adsorbed molecule, far too high. The methods' agreement is therefore also counted without it."}], "members": [{"member": "0, (*Ge)(*GeH)₂GeF, bond to *Ge (a back bond)", "note": "On its path the second molecule reacts by itself, and relays no proton, and the first only takes its place afterwards.", "r²SCAN+rVV10": -0.93, "HSE06-D3(BJ)": -0.85, "rev-vdW-DF2": -0.87, "RPBE": -0.49, "ωB97M-V on a cluster": -0.83}, {"member": "0, (*Ge)(*GeH)₂GeF, bond to *GeH (a chain bond)", "r²SCAN+rVV10": -0.92, "HSE06-D3(BJ)": -0.81, "rev-vdW-DF2": -0.84, "RPBE": -0.45, "ωB97M-V on a cluster": -0.82}, {"member": "1, (*Ge)(*GeH)GeF₂, bond to *Ge (a back bond)", "note": "Its own record lists a doubt. On its path the second molecule reacts by itself, and relays no proton, and the first only takes its place afterwards. Earlier steps pressed their atoms into a tight place, and the value includes the relief of any strain there.", "r²SCAN+rVV10": -0.95, "HSE06-D3(BJ)": -0.84, "rev-vdW-DF2": -0.87, "RPBE": -0.47, "ωB97M-V on a cluster": -0.74}, {"member": "1, (*Ge)(*GeH)GeF₂, bond to *GeH (a chain bond)", "note": "Earlier steps pressed their atoms into a tight place, and the value includes the relief of any strain there.", "r²SCAN+rVV10": -0.9, "HSE06-D3(BJ)": -0.77, "rev-vdW-DF2": -0.81, "RPBE": -0.41, "ωB97M-V on a cluster": -0.75}, {"member": "2, (*Ge)GeF₃, bond to *Ge (a back bond)", "note": "Its own record lists a doubt. Its path starts with one bond already parted, for which no saddle was located. Earlier steps left its group in a pit, and the value includes the relief of any strain there.", "r²SCAN+rVV10": -0.79, "HSE06-D3(BJ)": -0.71, "rev-vdW-DF2": -0.77, "RPBE": -0.44}], "agreement": {"margin": 0.03, "all methods but RPBE and ωB97M-V on a cluster": {"on_each_member's_sign": {"agree": 5, "disagree": 0}, "on_each_pair's_order": {"agree": 5, "disagree": 0, "too_close_to_tell": 5}}, "all methods": {"on_each_member's_sign": {"agree": 5, "disagree": 0}, "on_each_pair's_order": {"agree": 1, "disagree": 0, "too_close_to_tell": 9}}, "HSE06-D3(BJ) against r²SCAN+rVV10": {"on_each_member's_sign": {"agree": 5, "disagree": 0}, "on_each_pair's_order": {"agree": 5, "disagree": 0, "too_close_to_tell": 5}, "mean_difference": 0.102, "mean_absolute_difference_as_percent_of_the_mean_size": 11.4, "mean_absolute_difference_in_changes_between_members_as_percent_of_their_mean_size": 37.1}, "rev-vdW-DF2 against r²SCAN+rVV10": {"on_each_member's_sign": {"agree": 5, "disagree": 0}, "on_each_pair's_order": {"agree": 5, "disagree": 0, "too_close_to_tell": 5}, "mean_difference": 0.066, "mean_absolute_difference_as_percent_of_the_mean_size": 7.3, "mean_absolute_difference_in_changes_between_members_as_percent_of_their_mean_size": 45.7}, "RPBE against r²SCAN+rVV10": {"on_each_member's_sign": {"agree": 5, "disagree": 0}, "on_each_pair's_order": {"agree": 2, "disagree": 0, "too_close_to_tell": 8}, "mean_difference": 0.446, "mean_absolute_difference_as_percent_of_the_mean_size": 49.7, "mean_absolute_difference_in_changes_between_members_as_percent_of_their_mean_size": 91.4}, "ωB97M-V on a cluster against r²SCAN+rVV10": {"on_each_member's_sign": {"agree": 4, "disagree": 0}, "on_each_pair's_order": {"agree": 0, "disagree": 0, "too_close_to_tell": 6}, "mean_difference": 0.14, "mean_absolute_difference_as_percent_of_the_mean_size": 15.1, "mean_absolute_difference_in_changes_between_members_as_percent_of_their_mean_size": null}}}, {"quantity": "the reaction energy, in eV", "methods_and_checks": [{"for": ["0, (*Ge)(*GeH)₂GeF, bond to *Ge (a back bond)", "0, (*Ge)(*GeH)₂GeF, bond to *GeH (a chain bond)", "1, (*Ge)(*GeH)GeF₂, bond to *Ge (a back bond)", "1, (*Ge)(*GeH)GeF₂, bond to *GeH (a chain bond)"], "about": "Plane-wave PAW DFT on slabs in VASP 6.6.1, with no zero-point terms. A learned potential proposed the structures, r²SCAN+rVV10 converged them, and any other method is a single point on those. Where 17 saddles from the same search were set against experiments, mostly for small molecules on silicon and metals, r²SCAN+rVV10's energy from the gas was off by 0.38 eV on average (70% of their mean size), and too low in 16. Against seven measured activation energies of eliminations from silanes, halodisilanes and germanes in the gas, r²SCAN+rVV10 with zero-point terms was off by 0.18 eV on average (8%), and missed our mark on the changes between like reactions (0.28 eV off, or about 100% of their mean size). On those molecules ωB97M-V (7%) and CCSD(T) (5%) met our marks. The highest step of one atom's removal didn't predict the measured activation energies of eight whole etches of Si and SiO₂, and missed our mark. Three of those, all by halogens or their atoms, had a stage for which no path to a stable product was found, and the other five were off by 0.8 eV on average (about 80%). These checks, and any counts of repeated searches, are from calculations in our DFT code, another code. The quickest 26 of 28 steps that were searched afresh in both codes had the same sort of outcome, though in one a search found only a part of the path. Their r²SCAN+rVV10 barriers and other energies differed by a mean 0.018 eV (under 2%), and by at most 0.05 eV but for two reaction energies (0.13 and 0.28 eV), whose searches probably found different products. The other 2 weren't compared. RPBE has no dispersion term, so can put a state that dispersion binds, as it does a large adsorbed molecule, far too high. The methods' agreement is therefore also counted without it. A value “on a cluster” is a hybrid's on the slab, corrected to the named method on a cluster that is cut from it, and so isn't independent of that hybrid's."}, {"for": ["2, (*Ge)GeF₃, bond to *Ge (a back bond)"], "about": "Plane-wave PAW DFT on slabs in VASP 6.6.1, with no zero-point terms. A learned potential proposed the structures, r²SCAN+rVV10 converged them, and any other method is a single point on those. Where 17 saddles from the same search were set against experiments, mostly for small molecules on silicon and metals, r²SCAN+rVV10's energy from the gas was off by 0.38 eV on average (70% of their mean size), and too low in 16. Against seven measured activation energies of eliminations from silanes, halodisilanes and germanes in the gas, r²SCAN+rVV10 with zero-point terms was off by 0.18 eV on average (8%), and missed our mark on the changes between like reactions (0.28 eV off, or about 100% of their mean size). On those molecules ωB97M-V (7%) and CCSD(T) (5%) met our marks. The highest step of one atom's removal didn't predict the measured activation energies of eight whole etches of Si and SiO₂, and missed our mark. Three of those, all by halogens or their atoms, had a stage for which no path to a stable product was found, and the other five were off by 0.8 eV on average (about 80%). These checks, and any counts of repeated searches, are from calculations in our DFT code, another code. The quickest 26 of 28 steps that were searched afresh in both codes had the same sort of outcome, though in one a search found only a part of the path. Their r²SCAN+rVV10 barriers and other energies differed by a mean 0.018 eV (under 2%), and by at most 0.05 eV but for two reaction energies (0.13 and 0.28 eV), whose searches probably found different products. The other 2 weren't compared. RPBE has no dispersion term, so can put a state that dispersion binds, as it does a large adsorbed molecule, far too high. The methods' agreement is therefore also counted without it."}], "members": [{"member": "0, (*Ge)(*GeH)₂GeF, bond to *Ge (a back bond)", "note": "On its path the second molecule reacts by itself, and relays no proton, and the first only takes its place afterwards.", "r²SCAN+rVV10": -0.05, "HSE06-D3(BJ)": 0.12, "rev-vdW-DF2": 0.0, "RPBE": 0.17, "ωB97M-V on a cluster": -0.02}, {"member": "0, (*Ge)(*GeH)₂GeF, bond to *GeH (a chain bond)", "r²SCAN+rVV10": 0.39, "HSE06-D3(BJ)": 0.58, "rev-vdW-DF2": 0.54, "RPBE": 1.03, "ωB97M-V on a cluster": 0.47}, {"member": "1, (*Ge)(*GeH)GeF₂, bond to *Ge (a back bond)", "note": "Its own record lists a doubt. On its path the second molecule reacts by itself, and relays no proton, and the first only takes its place afterwards. Earlier steps pressed their atoms into a tight place, and the value includes the relief of any strain there.", "r²SCAN+rVV10": -0.56, "HSE06-D3(BJ)": -0.44, "rev-vdW-DF2": -0.48, "RPBE": -0.59, "ωB97M-V on a cluster": -0.58}, {"member": "1, (*Ge)(*GeH)GeF₂, bond to *GeH (a chain bond)", "note": "Earlier steps pressed their atoms into a tight place, and the value includes the relief of any strain there. It's to the lowest product found. The path's own is +0.23 eV in r²SCAN+rVV10.", "r²SCAN+rVV10": 0.01, "HSE06-D3(BJ)": 0.19, "rev-vdW-DF2": 0.16, "RPBE": 0.63}, {"member": "2, (*Ge)GeF₃, bond to *Ge (a back bond)", "note": "Its own record lists a doubt. Earlier steps left its group in a pit, and the value includes the relief of any strain there.", "r²SCAN+rVV10": -0.3, "HSE06-D3(BJ)": -0.29, "rev-vdW-DF2": -0.26, "RPBE": -1.19}], "agreement": {"margin": 0.03, "all methods but RPBE and ωB97M-V on a cluster": {"on_each_member's_sign": {"agree": 3, "disagree": 1, "too_close_to_tell": 1}, "on_each_pair's_order": {"agree": 10, "disagree": 0}}, "all methods": {"on_each_member's_sign": {"agree": 3, "disagree": 1, "too_close_to_tell": 1}, "on_each_pair's_order": {"agree": 9, "disagree": 1}}, "HSE06-D3(BJ) against r²SCAN+rVV10": {"on_each_member's_sign": {"agree": 3, "disagree": 1, "too_close_to_tell": 1}, "on_each_pair's_order": {"agree": 10, "disagree": 0}, "mean_difference": 0.134, "mean_absolute_difference_as_percent_of_the_mean_size": 51.1, "mean_absolute_difference_in_changes_between_members_as_percent_of_their_mean_size": 19.0}, "rev-vdW-DF2 against r²SCAN+rVV10": {"on_each_member's_sign": {"agree": 3, "disagree": 0, "too_close_to_tell": 2}, "on_each_pair's_order": {"agree": 10, "disagree": 0}, "mean_difference": 0.094, "mean_absolute_difference_as_percent_of_the_mean_size": 35.9, "mean_absolute_difference_in_changes_between_members_as_percent_of_their_mean_size": 14.5}, "RPBE against r²SCAN+rVV10": {"on_each_member's_sign": {"agree": 3, "disagree": 1, "too_close_to_tell": 1}, "on_each_pair's_order": {"agree": 9, "disagree": 1}, "mean_difference": 0.112, "mean_absolute_difference_as_percent_of_the_mean_size": 183.2, "mean_absolute_difference_in_changes_between_members_as_percent_of_their_mean_size": 167.9}, "ωB97M-V on a cluster against r²SCAN+rVV10": {"on_each_member's_sign": {"agree": 2, "disagree": 0, "too_close_to_tell": 1}, "on_each_pair's_order": {"agree": 3, "disagree": 0}, "mean_difference": 0.03, "mean_absolute_difference_as_percent_of_the_mean_size": 13.0, "mean_absolute_difference_in_changes_between_members_as_percent_of_their_mean_size": 10.5}}}]}